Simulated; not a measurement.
{"step": "Zr(cyclo[CCHCHCHCH])CpCl2* → ZrCpCl2* + cyclo[CCHCHCHCH]*", "abbreviations": {"Cp": "cyclopentadienyl, C5H5"}, "face": "D0₂₃-ZrAl₃(110)", "about": "Part of a network of reactions for the thermal atomic layer deposition of ZrAl3 on itself. The slab was cut from the crystal at rev-vdW-DF2's lattice (a = 4.007, c = 17.296 Å), and is 8.6 Å thick, with its lowest 57% of atoms held and Al outermost. In rev-vdW-DF2 it had the lowest surface energy of 26 endings of 5 low-index faces that aren't polar, each in its smallest cell, at chemical potentials midway between those of the film's equilibria with its two neighbouring solids. In rev-vdW-DF2's tests of this slab with Cl, CO and an adatom, a finer k-mesh than the energies' moved an energy of adsorption by up to 0.03 eV (1.9%), a wider cell (where the site was the same) by 0.01 eV (0.7%), and more held layers by 0.05 eV (3.6%), where the percentages are of those energies' mean size. The film is taken to be this form of the crystal, though it may grow in another, or be amorphous.", "method": "Plane-wave PAW DFT in our DFT code. rev-vdW-DF2 made the structures and vibrations, from starts that learned potentials proposed, and r²SCAN+rVV10, optB88-vdW and RPBE are single points on those structures. optB88-vdW is close kin to rev-vdW-DF2, so their agreement shows little, and RPBE has no dispersion, so it binds large fragments too weakly. A star marks what is adsorbed. Each fragment is alone in its cell on a clean face, where a film that grows is crowded and rough. Energies are electronic, with no zero-point energy unless they say so. The slab is Al110Zr30, with its lowest 80 atoms held, in a cell of 2.45 nm² by 27.5 Å, with a dipole correction. Its k-mesh is 2×2 shifted for structures and 2×2 shifted for energies, which are extrapolated from a Gaussian smearing of 0.2 eV. Each energy had a search for lower electronic states. rev-vdW-DF2's also tested for a magnet, and the other methods have spin only where it found one. Wavenumbers are with the slab held still, so by the reduced mass the stretch of a bond to one of its atoms is too low, by up to about half where that atom is much the lighter. Reactants and products are each at their lowest found, and apart, from runs that aren't among those timed here. Atoms count as bonded within 1.22 times the sum of their covalent radii plus 0.1 Å, and hollows of different stacking aren't told apart.", "search": "The learned potential PET-MAD began 32 scans, and refined the lowest, which it also tried at 24 other places. Another learned potential climbed from 32 copies of the lowest tops. DFT tried 2 of the lowest paths, and a lower one may exist. Moves between sites and conformers are taken to be faster than the step. One calculator jumped between all these structures, which is the likely cause of any warning on its trajectory's energy.", "known_errors": ["Against 15 barriers of small molecules on Ru, Rh, Ir and NiAl, derived from measurements (three are those of functionals that match molecular beams, one of them RPBE), the mean absolute error was 0.41 eV (46% of the mean size) in rev-vdW-DF2, 0.50 (55%) in r²SCAN+rVV10, 0.35 (39%) in optB88-vdW and 0.16 (18%) in RPBE. On average rev-vdW-DF2 put the 7 from the gas 0.56 eV (77%) too low, the 5 splittings on the surface 0.29 eV (31%) too low and the 3 recombinations 0.28 eV (22%) too high. In rev-vdW-DF2, 29 differences between them of over 0.2 eV (0.87 on average) were 58% off, and 86% had the right sign. So rev-vdW-DF2 missed our pass mark (0.2 eV and 25%, with differences under 50% off and 85% right in sign). RPBE met it. Trends between faces are barely tested. No measured case had a halogen, a precursor or a large ligand, or was on Mo or a silicide.", "In all 26 whole reactions that were checked against tabulated enthalpies (of metal halides, carbonyls and RuO₄), all four methods put the way from the gaseous precursor to the film too far uphill, by a mean 1.6 to 1.9 eV a molecule (47% to 57% of the mean size). Their spread doesn't show this error, and how it's shared among the steps is unknown.", "A random 162 steps were searched again on PET-MAD alone, about three times as hard and from another seed. In rev-vdW-DF2 its top was over 0.1 eV lower (about 14% of a typical barrier) in 24, and that much higher in 11. Only 10 of the lower ones were converged saddles that lead to the products, and those were at most 0.5 eV lower.", "As a test of the program alone, VASP made r²SCAN+rVV10 single points on the same structures for 1099 steps of smaller fragments without spin. Its barriers differed from our DFT code's by a mean 0.004 eV (0.6% of their mean size), and by at most 0.03."], "outcome": "The top is a saddle that was converged on DFT's forces, with a negative curvature along its mode. DFT relaxations from its two sides gave the structures before and after it. Those could stop at 0.05 eV/Å, so either may be a shelf and no true minimum.", "top_above_the_reactants_eV": {"rev-vdW-DF2": 0.38, "r²SCAN+rVV10": 0.42, "optB88-vdW": 0.39, "RPBE": 0.28, "range": "0.14 eV, 38% of their mean size (0.04 eV without RPBE)"}, "reaction_energy_eV": {"rev-vdW-DF2": -0.03, "r²SCAN+rVV10": -0.01, "optB88-vdW": 0.01, "RPBE": -0.34, "range": "0.35 eV, of values near zero (0.04 eV without RPBE)", "signs": "too near zero to tell"}, "rates": {"about": "By transition-state theory, at kT/h over the highest in free energy of the top and the two sides, with no tunnelling, diffusion or count of equivalent paths. Where two fragments meet, a constant is per site, and is to be multiplied by both coverages. The adsorbate's atoms vibrate harmonically on a rigid slab, with imaginary modes and those under 50 cm⁻¹ raised to that, which understates the entropy of what is loosely bound.", "°C": [200, 300, 400], "forward": {"rev-vdW-DF2_zero_point_change_to_the_top_eV": -0.02, "rev-vdW-DF2_prefactor_over_the_top_at_300_°C_per_s": "4.8e+12", "log10_rate_constant_per_s": {"rev-vdW-DF2": [8.8, 9.5, 10.0], "r²SCAN+rVV10": [8.4, 9.2, 9.7], "optB88-vdW": [8.8, 9.5, 10.0], "RPBE": [9.9, 10.4, 10.7], "range": [1.5, 1.2, 1.0], "range_without_RPBE": [0.4, 0.3, 0.3]}}, "backward": {"rev-vdW-DF2_zero_point_change_to_the_top_eV": 0.0, "rev-vdW-DF2_prefactor_over_the_top_at_300_°C_per_s": "1.1e+12", "log10_rate_constant_per_s": {"rev-vdW-DF2": [7.6, 8.4, 8.9], "r²SCAN+rVV10": [7.5, 8.3, 8.8], "optB88-vdW": [8.0, 8.7, 9.2], "RPBE": [5.4, 6.6, 7.4], "range": [2.6, 2.1, 1.8], "range_without_RPBE": [0.5, 0.4, 0.4]}}}, "in_rev-vdW-DF2": {"apart": {"Zr(cyclo[CCHCHCHCH])CpCl2*": "Zr to 3 Al and 1 Zr; C to 1 Al (×2); Cl to 1 Al (×2)", "ZrCpCl2*": "Zr to 5 Al; Cl to 1 Al (×2)", "cyclo[CCHCHCHCH]*": "C to 2 Al; C to 1 Al"}, "along_the_path": {"before": {"eV_against_the_top_on_the_structures_mesh": -0.38, "parting_Zr1–C12_Å": 2.42, "bonded": "Zr to 3 Al and 1 Zr; C to 1 Al (×2); Cl to 1 Al (×2)"}, "top": {"eV_against_the_top_on_the_structures_mesh": 0.0, "parting_Zr1–C12_Å": 3.47, "bonded": "Zr to 4 Al and 1 Zr; C to 2 Al; C to 1 Al; Cl to 1 Al (×2)"}, "after": {"eV_against_the_top_on_the_structures_mesh": -0.04, "parting_Zr1–C12_Å": 4.07, "bonded": "Zr to 4 Al and 1 Zr; C to 2 Al; C to 1 Al; Cl to 1 Al (×2)"}}, "at_the_top": {"bonds_to_the_slab_Å": {"Zr1–Al(s)": [3.1, 3.18, 3.23, 3.31], "Zr1–Zr(s)": [3.27], "C12–Al(s)": [1.98, 2.52], "C19–Al(s)": [2.08], "Cl21–Al(s)": [2.4], "Cl22–Al(s)": [2.42]}, "own_bonds_Å": {"Zr1–C2": 2.59, "Zr1–C4": 2.54, "C2–C4": 1.42, "Zr1–C6": 2.5, "C4–C6": 1.42, "Zr1–C8": 2.49, "C6–C8": 1.42, "Zr1–C10": 2.55, "C2–C10": 1.42, "C8–C10": 1.43, "C12–C13": 1.42, "C13–C15": 1.41, "C15–C17": 1.4, "C12–C19": 1.48, "C17–C19": 1.43, "Zr1–Cl21": 2.56, "Zr1–Cl22": 2.54}, "bader_charge_e": -1.79, "bader_charges_e": {"Zr1": 1.64, "C2": -0.1, "C4": -0.14, "C6": -0.15, "C8": -0.18, "C10": -0.19, "C12": -0.84, "C13": -0.07, "C15": -0.06, "C17": -0.07, "C19": -0.5, "Cl21": -0.77, "Cl22": -0.77}, "work_function_eV": {"clean": 4.21, "with_it": 4.07}, "d_band_centre_of_the_bonded_atoms_when_clean_eV": 1.24, "largest_move_of_a_slab_atom_Å": 0.24, "wavenumbers_cm-1": "64i 40 54 61 63 92 94 109 120 128 145 161 169 197 216 241 247 276 289 312 334 579 585 592 617 728 744 766 796 803 811 823 827 829 840 871 886 907 993 1005 1014 1023 1052 1056 1064 1104 1120 1164 1248 1259 1309 1356 1359 1391 1422 1425 1436 3084 3086 3106 3110 3123 3124 3137 3152 3166", "structure_Å": "Zr1 0.00 0.00 1.79; C2 -0.63 -1.52 3.79; H3 -1.67 -1.65 4.07; C4 0.24 -0.50 4.26; H5 -0.02 0.28 4.97; C6 1.51 -0.68 3.66; H7 2.39 -0.07 3.82; C8 1.41 -1.80 2.78; H9 2.21 -2.23 2.18; C10 0.09 -2.31 2.86; H11 -0.28 -3.21 2.37; C12 3.30 1.07 1.68; C13 3.80 2.15 2.44; H14 3.46 3.18 2.35; C15 4.84 1.71 3.29; H16 5.40 2.34 3.98; C17 5.05 0.35 3.08; H18 5.78 -0.28 3.58; C19 4.14 -0.08 2.06; H20 3.81 -1.12 1.99; Cl21 -0.08 2.46 2.49; Cl22 -2.53 0.02 2.06; Zr(s) 0.05 0.37 -1.46; Al(s) -0.10 2.86 0.13; Al(s) 2.24 1.46 0.06; Al(s) 0.09 -2.30 -0.30; Al(s) -2.40 -0.76 -0.23; Al(s) 4.93 -0.07 0.14"}}, "notes": ["Whatever has over nine atoms other than H is in a wider cell than the rest. Each energy is taken against its own cell's clean slab."], "run_times": ["a search for a fragment's poses with the learned potential PET-MAD (162 atoms): 1,662 s on 16 vCPUs (AMD EPYC).", "a search for a step's saddles with the learned potential PET-MAD (162 atoms): 2,220 s on 16 vCPUs (AMD EPYC).", "rev-vdW-DF2 search for a saddle and its ends in our DFT code, with the learned potential PET-MAD choosing the steps (162 atoms): 3,489 s on 16 vCPUs (Intel Xeon).", "rev-vdW-DF2 relaxation of a slab in our DFT code (140 atoms): 65 s on 16 vCPUs (AMD EPYC).", "rev-vdW-DF2 single point on a slab in our DFT code, with a search for lower electronic states, 3 runs (140 to 162 atoms): 54 to 379 s each on 16 vCPUs (AMD EPYC).", "r²SCAN+rVV10 single point on a slab in our DFT code, with a search for lower electronic states, 2 runs (140 to 162 atoms): 318 to 351 s each on 16 vCPUs (Intel Xeon).", "optB88-vdW single point on a slab in our DFT code, with a search for lower electronic states, 2 runs (140 to 162 atoms): 87 to 206 s each on 16 vCPUs (Intel Xeon).", "RPBE single point on a slab in our DFT code, with a search for lower electronic states, 2 runs (140 to 162 atoms): 33 to 50 s each on 16 vCPUs (AMD EPYC).", "searches for saddles and their ends with a learned potential, and not DFT (162 atoms): 11 s on one shared H100.", "rev-vdW-DF2 force constants of an adsorbate by finite differences in our DFT code, 4 runs (162 atoms): 1,217 to 2,832 s each on 16 vCPUs (AMD EPYC, Intel Xeon)."]}